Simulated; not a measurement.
{"formula": "K2MnTe2", "space_group": "Ibam", "property": "Bader charges", "method": {"name": "r²SCAN+rVV10, with Bader's analysis of the density", "program": "our DFT code", "known_error": "In our tests on over 100 crystals, our DFT code's and VASP's mean charges of an element differed by 0.01 e in the median, and by about 0.3 e at most, in perchlorates, where our DFT code's match a calculation with all the electrons."}, "notes": ["A Bader charge is not an oxidation state: in a salt it's usually smaller, and in an alloy it also counts how the atoms share the space.", "Our own script averages the atoms' charges, and gives any maximum of the density on a bond between two like atoms of a non-metal or metalloid to those atoms.", "The values leave out spin–orbit coupling.", "The remaining notes are on the crystal's structure and ground state.", "Without a U, the gap in r²SCAN+rVV10 of a compound with moments on an open d shell can be several times too narrow.", "With spin–orbit coupling a gap in r²SCAN+rVV10 is usually too narrow, so it needn't be nearer the real one than the gap without.", "r²SCAN+rVV10 can choose the wrong magnetic order, or give one to a crystal that really has none."], "values": {"mean_charges_e": {"K": 0.79, "Mn": 0.87, "Te": -1.23}, "mean_basin_volumes_Å3": {"K": 23.6, "Mn": 15.7, "Te": 57.1}}, "structure": {"cell": {"a": 7.399, "b": 14.101, "c": 6.797}, "sites": [["K", "8j", 0.1757, 0.357, 0], ["Mn", "4a", 0, 0, 0.25], ["Te", "8j", 0.201, 0.1089, 0]], "relaxed_in": "r²SCAN+rVV10", "starting_structure": "a measured one from the Crystallography Open Database"}, "ground_state": {"method": "r²SCAN+rVV10", "program": "our DFT code", "energy_above_hull_meV_per_atom": 0, "magnetic_order": "antiferromagnetic"}, "run_times": {"this_property": ["Our DFT code, r²SCAN+rVV10 single point with Bader charges (10 atoms, 135 k-points, spin-polarised): 41 s on 16 vCPUs (AMD EPYC)."]}}